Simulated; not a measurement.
{"formula": "Al2CrS4", "space_group": "I-4", "property": "relaxed structure and formation energy", "method": {"name": "r²SCAN", "program": "dft", "known_error": "On compounds other than oxides and halides in our tests, it missed measured formation enthalpies by 0.06 eV per atom and volumes by 1.6% on average. Its competing phases and elements may have used one too. Put on one zero, their energies agreed within 0.13 meV per atom in nine of ten, but about one magnetic run in fifty ended in another state."}, "notes": ["A learned potential took the relaxation's first steps, and DFT finished it. No distortion of lower symmetry was looked for, except any that an order of spins or orbitals brings, so the crystal may be unstable against one.", "The hull is built from a list of measured and predicted phases of these elements, in the same method. Most of those were relaxed by a learned potential and then loosely by DFT, which in a few left the potential's cell as it was.", "In our tests the cohesive energies of 22 transition metals missed by 0.4 eV per atom on average, and a compound carries its elements' errors in proportion.", "A label such as Al1 counts that element's sites, in the structure's order.", "The formation energy is relative to fcc Al, antiferromagnetic bcc Cr and orthorhombic S₈.", "Its gap is called direct or indirect in the zone of the magnetic cell, which is twice as large as the crystal's primitive cell and folds its bands.", "r²SCAN can choose the wrong magnetic order, or give one to a crystal that really has none."], "caution": "Some of these results are doubtful; see the notes after them.", "values": {"formation_energy_eV_per_atom": -1.089, "energy_above_hull_meV_per_atom": 64, "cohesive_energy_eV_per_atom": 4.3, "band_gap_eV": 0.93, "gap_is_direct": false, "least_direct_gap_eV": 0.96, "density_g_per_cm3": 2.54, "volume_Å3_per_atom": 21.89, "magnetic_order": "antiferromagnetic", "kind_of_order_is_decided_in_this_method": true, "net_moment_μB_per_formula_unit": 0.0, "dimensions_of_bonding": 3, "is_polar": false, "nearest_neighbours_Å": {"Al–S": 2.26, "Cr–S": 2.42}, "neighbours": {"Al1": "4 S at 2.26 Å [AlS₄ tetrahedron, angles 106 to 117°]", "Al2": "4 S at 2.26 Å [AlS₄ tetrahedron, angles 106 to 117°]", "Cr": "4 S at 2.42 Å [CrS₄ tetrahedron, angles 104 to 122°]", "S": "2 Al at 2.26 Å and 1 Cr at 2.42 Å"}, "shortest_distances_of_other_pairs_Å": {"Al–Al": 3.7, "Al–Cr": 3.7}, "lowest_mixture_of_other_formulas": [{"formula": "Al2S3", "space_group": "I4_1/amd", "share_of_atoms": 0.612, "formation_energy_eV_per_atom": -1.244, "structure_is_from": "the Materials Project"}, {"formula": "AlCr5S8", "space_group": "F-43m", "share_of_atoms": 0.357, "formation_energy_eV_per_atom": -1.078, "structure_is_from": "OQMD"}, {"formula": "CrAl", "space_group": "Pm-3m", "share_of_atoms": 0.031, "formation_energy_eV_per_atom": -0.232, "structure_is_by_analogy": true}], "energy_above_that_mixture_meV_per_atom": 64}, "measured": ["Measured on CrAl2S4 (spinel, Fd-3m): density 3.18 g/cm³ (X-ray density).", "Measured on CrAl2S4 (spinel, Fd-3m): density 3.19 g/cm³ (X-ray density)."], "structure": {"cell": {"a": 5.701, "c": 9.43}, "sites": [["Al", "2a", 0, 0, 0], ["Al", "2c", 0, 0.5, 0.25], ["Cr", "2b", 0, 0, 0.5], ["S", "8g", 0.2265, 0.2494, 0.1253]], "relaxed_in": "r²SCAN", "before_relaxation": {"source": "a calculated one from the Alexandria database", "space_group": "I-4", "cell": {"a": 5.704, "c": 9.501}, "sites": [["Al", "2a", 0, 0, 0], ["Al", "2c", 0, 0.5, 0.25], ["Cr", "2b", 0, 0, 0.5], ["S", "8g", 0.2294, 0.2501, 0.1248]]}}, "notes_on_the_results": {"notes": ["Through its 4 S, each Al shares corners with 4 Al (Al–S–Al 110°) and 4 Cr. Through its 4 S, Cr shares corners with 8 Al.", "Another structure of this formula, one from the Materials Project in space group Imma, lies 31 meV per atom below the crystal. That structure has a formation energy of −1.120 eV per atom and 18.3 Å³ per atom, and is listed with 14 atoms in its primitive cell. On its own mesh of k-points, that structure's gap is 0.1 eV in r²SCAN (a full calculation may find another magnetic order, and a gap that differs by about 1 eV).", "Without a U, the gap in r²SCAN of a compound with moments on an open d shell can be several times too narrow."]}, "run_times": {"relaxation_and_ground_state": ["The learned potential PET-OMat, first guess at the structure, which DFT may not use (7 atoms): 8 s on 4 vCPUs (Intel Xeon).", "r²SCAN single point, 6 runs (spin-polarised): from 8 s (7 atoms, 4×4×4 k-mesh) to 17 s (7 atoms, 256 k-points) on 4 vCPUs (AMD EPYC), summing to 71 s.", "r²SCAN single point, 4 runs (14 atoms, spin-polarised): from 6 s (64 k-points, light settings) to 18 s (128 k-points) on 16 vCPUs (AMD EPYC), summing to 50 s.", "r²SCAN relaxation (7 atoms, 128 k-points, spin-polarised, 5 steps): 12 s on 16 vCPUs (AMD EPYC).", "r²SCAN single point with band energies, 2 runs (14 atoms, 128 k-points, spin-polarised): 23 s (bands at 30 k-points) and 55 s (bands at 233 k-points) on 16 vCPUs (AMD EPYC).", "Together these used 43 vCPU-minutes."]}}